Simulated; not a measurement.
{"formula": "CsLiO", "space_group": "Cmce", "property": "relaxed structure and formation energy", "method": {"name": "r²SCAN+rVV10", "program": "dft", "known_error": "On layered crystals in our tests, it missed measured formation enthalpies by 0.08 eV per atom and volumes by 1.9% on average. Its competing phases and elements may have used any of our builds. Put on one zero, their energies agreed within 0.13 meV per atom in nine of ten, but about one magnetic run in fifty ended in another state."}, "notes": ["The hull is built from a list of measured and predicted phases of these elements, in the same method. Most of those were relaxed by a learned potential and then loosely by DFT, which in a few left the potential's cell as it was.", "The formation energy is relative to bcc Cs, bcc Li and O₂ molecules.", "The gap in r²SCAN+rVV10 is typically 20 to 30% too narrow, by our tests."], "values": {"formation_energy_eV_per_atom": -1.574, "energy_above_hull_meV_per_atom": 25, "cohesive_energy_eV_per_atom": 3.32, "band_gap_eV": 2.89, "gap_is_direct": true, "least_direct_gap_eV": 2.89, "density_g_per_cm3": 4.46, "volume_Å3_per_atom": 19.33, "magnetic_order": "none", "dimensions_of_bonding": 2, "is_polar": false, "nearest_neighbours_Å": {"Li–O": 1.91, "Cs–O": 2.98}, "neighbours": {"Cs": "4 O (2 at 2.98 and 2 at 2.99 Å) [CsO₄, all to one side, with angles of 69 and 107°]", "Li": "3 O at 1.91 Å [LiO₃ trigonal plane]", "O": "3 Li at 1.91 Å and 4 Cs (2 at 2.98 and 2 at 2.99 Å)"}, "shortest_distances_of_other_pairs_Å": {"Li–Li": 2.22, "Cs–Li": 3.12, "Cs–Cs": 3.55}, "lowest_mixture_of_other_formulas": [{"formula": "Cs2O", "space_group": "R-3m", "share_of_atoms": 0.5, "formation_energy_eV_per_atom": -1.195, "structure_is_from": "the Materials Project"}, {"formula": "Li2O", "space_group": "Fm-3m", "share_of_atoms": 0.5, "formation_energy_eV_per_atom": -2.005, "structure_is_from": "the Materials Project"}], "energy_above_that_mixture_meV_per_atom": 25}, "structure": {"cell": {"a": 11.084, "b": 6.464, "c": 6.476}, "sites": [["Cs", "8d", 0.16, 0, 0], ["Li", "8f", 0, 0.1211, 0.3785], ["O", "8f", 0, 0.1709, 0.6699]], "relaxed_in": "r²SCAN+rVV10", "before_relaxation": {"source": "a calculated one from the Alexandria database", "space_group": "Cmce", "cell": {"a": 13.313, "b": 6.497, "c": 6.495}, "sites": [["Cs", "8d", 0.1368, 0, 0], ["Li", "8f", 0, 0.1209, 0.3795], ["O", "8f", 0, 0.172, 0.6724]]}}, "notes_on_the_results": {"notes": ["DFT reaches this structure both by itself and after a learned potential has taken the relaxation's first steps. No distortion of lower symmetry was looked for, except any that an order of spins or orbitals brings, so the crystal may be unstable against one.", "Through its 3 O, Li shares an edge with 1 Li, and corners with 4 Li (Li–O–Li 144 to 145°). That count leaves out Cs.", "The strongest bonds, judged by their lengths, form layers, and the shortest contact between those is Cs–Cs at 3.80 Å.", "Learned potentials relaxed some other structures of this formula and put them higher, and DFT didn't calculate them, so one may still be lower. Of those with another symmetry than this one, the nearest are in space groups Pnma and I4/mmm, and are estimated to lie about 20 and 100 meV per atom higher.", "The relaxed crystal is itself among the listed phases, one built by analogy.", "No moments survive from a start with parallel spins.", "The band gap is direct, at Γ."]}, "run_times": {"relaxation_and_ground_state": ["The learned potential PET-MAD, first guess at the structure, which DFT may not use (12 atoms): 11 s on 4 vCPUs (Intel Xeon).", "r²SCAN+rVV10 single point, 3 runs (12 atoms): from 12 s (36 k-points, spin-polarised) to 13 s (180 k-points) on 4 vCPUs (Intel Xeon), summing to 38 s.", "r²SCAN+rVV10 relaxation, 3 runs (12 atoms): from 8 s (3×3×3 k-mesh, 2 steps) to 15 s (3×3×3 k-mesh, 9 steps) on 4 vCPUs (Intel Xeon), summing to 37 s.", "r²SCAN+rVV10 single point with band energies (12 atoms, 36 k-points, bands at 70 k-points): 5 s on 16 vCPUs (AMD EPYC).", "r²SCAN+rVV10 single point with band energies (12 atoms, 36 k-points, bands at 4 k-points): 11 s on 4 vCPUs (Intel Xeon).", "Together these used 7.8 vCPU-minutes."]}}